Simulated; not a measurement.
{"formula": "CaZrGeO5", "space_group": "P-1", "property": "Seebeck coefficient against doping and temperature", "of": {"carriers": "electrons"}, "method": {"name": "Boltzmann equation at a constant relaxation time, on HSE06's bands with spin–orbit coupling, as our own script fitted them to its levels and r²SCAN's", "program": "The DFT code and BoltzTraP2 26.3.1"}, "notes": ["BoltzTraP2 interpolated the bands from 640 k-points that symmetry leaves distinct, and misses further points near the edges by about 4 meV.", "Each mass is that of one parabolic band with as many electrons and the same conductivity or Seebeck coefficient.", "The values without an axis are for grains of all orientations side by side. In so low a symmetry the axes are the conductivity's principal ones, which are found anew at each doping and temperature.", "While one sign of carrier conducts, the coefficient depends on how the relaxation time changes with energy, and not on its length. The second set of values has scattering in proportion to the density of states, which in doped crystals missed measurements by more, nearly always falling short, and sometimes had the wrong sign.", "The highest power factor is sought among the dopings of 10¹⁷ to 10²¹ per cm³ that give the coefficient the carriers' own sign, and leave the Fermi level within 0.5 eV of the gap.", "Doping only moves the Fermi level in the static crystal's bands, which is crude at 10²¹ per cm³. Phonon drag and polarons are left out, and whether the crystal can be so doped or so heated isn't calculated.", "The remaining notes are on the crystal's structure and ground state.", "The gap in r²SCAN is typically 20 to 30% too narrow, by our tests."], "caution": "Some of these results are doubtful; see the notes after them.", "structure": {"cell": {"a": 5.579, "b": 5.79, "c": 7.469, "alpha": 104.42, "beta": 101.78, "gamma": 107.29}, "sites": [["Ca", "2i", 0.3462, 0.6811, 0.2052], ["Zr", "1a", 0, 0, 0], ["Zr", "1b", 0, 0, 0.5], ["Ge", "2i", 0.3148, 0.6747, 0.7508], ["O", "2i", 0.0734, 0.6627, 0.8728], ["O", "2i", 0.1028, 0.9303, 0.2509], ["O", "2i", 0.2829, 0.3748, 0.6045], ["O", "2i", 0.3112, 0.891, 0.6251], ["O", "2i", 0.3975, 0.2459, 0.0567]], "relaxed_in": "r²SCAN", "starting_structure": "a calculated one from the Materials Project"}, "values": {"net_doping_per_cm3": [1e+18, 1e+19, 1e+20, 1e+21], "seebeck_coefficient_microvolt_per_K": {"300 K": [-414, -222, -74, null], "600 K": [-505, -309, -134, -38], "900 K": [-561, -364, -179, -58]}, "seebeck_coefficient_with_scattering_by_density_of_states_microvolt_per_K": {"300 K": [-361, -175, -43, null], "600 K": [-450, -256, -86, 12], "900 K": [-501, -304, -121, 10]}, "seebeck_coefficient_by_axis_microvolt_per_K": {"best conducting": {"300 K": [-414, -223, -75, null], "600 K": [-506, -310, -135, -42], "900 K": [-562, -365, -181, -64]}, "second": {"300 K": [-414, -223, -75, null], "600 K": [-506, -310, -135, -42], "900 K": [-562, -366, -182, -63]}, "third": {"300 K": [-412, -221, -72, null], "600 K": [-502, -307, -130, -24], "900 K": [-556, -359, -173, -40]}}, "conductivity_over_relaxation_time_1e18_per_ohm_m_s": {"300 K": [0.051, 0.51, 4.7, null], "600 K": [0.048, 0.47, 4.4, 28], "900 K": [0.044, 0.44, 4.1, 26]}, "conductivity_over_relaxation_time_by_axis_1e18_per_ohm_m_s": {"best conducting": {"300 K": [0.062, 0.61, 5.7, null], "600 K": [0.058, 0.58, 5.4, 35], "900 K": [0.054, 0.53, 5.0, 33]}, "second": {"300 K": [0.053, 0.53, 4.9, null], "600 K": [0.05, 0.49, 4.6, 31], "900 K": [0.046, 0.46, 4.3, 29]}, "third": {"300 K": [0.039, 0.38, 3.5, null], "600 K": [0.036, 0.36, 3.3, 17], "900 K": [0.032, 0.32, 3.0, 16]}}, "fermi_level_above_the_conduction_band_bottom_eV": {"300 K": [-0.06, 0.01, 0.13, null], "600 K": [-0.17, -0.05, 0.12, 0.49], "900 K": [-0.31, -0.13, 0.08, 0.46]}, "conductivity_mass_in_electron_masses": {"300 K": [0.55, 0.56, 0.6, null], "600 K": [0.59, 0.59, 0.64, 1.0], "900 K": [0.64, 0.64, 0.69, 1.1]}, "seebeck_mass_in_electron_masses": {"300 K": [0.54, 0.54, 0.55, null], "600 K": [0.55, 0.55, 0.56, 0.64], "900 K": [0.56, 0.56, 0.57, 0.66]}, "highest_power_factor_over_relaxation_time_1e10_W_per_m_K2_s": {"300 K": 3.0, "600 K": 7.9, "900 K": 14}, "doping_at_that_power_factor_per_cm3": {"300 K": 3e+19, "600 K": 9e+19, "900 K": 2e+20}, "seebeck_coefficient_at_that_power_factor_microvolt_per_K": {"300 K": -138, "600 K": -141, "900 K": -145}, "gap_of_these_bands_eV": 5.64}, "ground_state": {"method": "r²SCAN", "program": "dft", "energy_above_hull_meV_per_atom": 10, "magnetic_order": "none"}, "notes_on_the_results": {"notes": ["The bands are r²SCAN's, corrected by a fit to HSE06's own levels at 40 k-points. Near the edges the fit misses a point that is left out of it by about 4 meV, on average.", "The bands have a gap of 5.64 eV, against a gap of 4.53 eV in r²SCAN with spin–orbit coupling.", "Within 0.3 eV of their bottom, the conduction bands have minima at Γ (one valley).", "A null Seebeck coefficient at one doping is where the Fermi level would lie over 0.5 eV beyond the gap, which wasn't calculated."], "on_the_method": {"known_error": "In our only tests with gaps over 1 eV in r²SCAN, on three oxides and TiCoSb, whose gaps reach 2.2 eV, it fell short of all 14 measured coefficients, typically by a third."}}, "run_times": {"this_property": ["r²SCAN+SOC single point with band energies, 10 runs (16 atoms, 48 k-points): from 19 s (bands at 10 k-points) to 48 s (bands at 39 k-points) on 16 vCPUs, summing to 6.4 min.", "Gaussian-process model of a hybrid's correction to the bands, 3 runs: 3 to 5 s each on 4 vCPUs (AMD EPYC), summing to 13 s.", "HSE06+SOC single point with band energies, 2 runs (16 atoms, 18 k-points, light settings): 1.8 min (bands at 12 k-points) and 2.6 min (bands at 18 k-points) on 16 vCPUs (AMD EPYC).", "BoltzTraP2, band interpolation and Boltzmann transport (16 atoms, 15 bands, 640 irreducible k-points): 10 s on 4 vCPUs (AMD EPYC).", "BoltzTraP2, band interpolation and search for valleys (16 atoms, 15 bands, 640 irreducible k-points): 6 s on 4 vCPUs (AMD EPYC).", "Together these used 2.9 vCPU-hours."]}}